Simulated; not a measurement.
{"formula": "HfRhIrAl", "space_group": "F-43m", "property": "Bader charges", "method": {"name": "r²SCAN, with Bader's analysis of the density", "program": "our DFT code", "known_error": "In our tests on over 100 crystals, our DFT code's and VASP's mean charges of an element differed by 0.01 e in the median, and by about 0.3 e at most, in perchlorates, where our DFT code's match a calculation with all the electrons."}, "notes": ["A Bader charge is not an oxidation state: in a salt it's usually smaller, and in an alloy it also counts how the atoms share the space.", "Our own script averages the atoms' charges, and gives any maximum of the density on a bond between two like atoms of a non-metal or metalloid to those atoms.", "Electrons between the atoms, as in an electride, count as an atom's unless the density has a maximum there.", "The values leave out spin–orbit coupling."], "caution": "The crystal's structure or ground state is in some doubt; see the notes after the results.", "values": {"mean_charges_e": {"Hf": 1.79, "Rh": -1.32, "Ir": -2.32, "Al": 1.84}, "mean_basin_volumes_Å3": {"Hf": 11.7, "Rh": 19.5, "Ir": 24.4, "Al": 6.5}}, "structure": {"cell": {"a": 6.282}, "sites": [["Hf", "4a", 0, 0, 0], ["Rh", "4c", 0.25, 0.25, 0.25], ["Ir", "4d", 0.75, 0.75, 0.75], ["Al", "4b", 0.5, 0.5, 0.5]], "relaxed_in": "r²SCAN", "starting_structure": "a calculated one from the Alexandria database"}, "ground_state": {"method": "r²SCAN", "program": "our DFT code", "energy_above_hull_meV_per_atom": 49, "magnetic_order": "ferromagnetic", "kind_of_order_is_decided_in_this_method": false}, "notes_on_the_results": {"notes": ["The remaining notes are on the crystal's structure and ground state.", "The magnetic order is undecided, since the lowest states are too close to rank with confidence. DFT often gives a metal weak moments that the real one lacks, so this one's may not be real."]}, "run_times": {"this_property": ["Our DFT code, r²SCAN single point with Bader charges (4 atoms, 3,456 k-points, spin-polarised): 90 s on 4 vCPUs (Intel Xeon)."]}}